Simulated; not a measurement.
{"formula": "Li6Mn5Fe(BO3)6", "space_group": "Pm", "property": "electric field gradients and quadrupole couplings", "method": {"name": "r²SCAN+U (U = 1.7 eV on Mn and 2.5 eV on Fe)", "program": "dft", "known_error": "In our tests on 74 crystals, none a known magnet or with a U, 83 quadrupole couplings lay typically 10% from the measured ones, but small ones can be far off, and in four salts with nearly degenerate d orbitals Fe's Mössbauer splittings were mostly 1.6 to 3 times too large."}, "notes": ["The gradients are for atoms at rest. Vzz is the tensor's principal value of largest size. A coupling is the size of eQVzz/h, for the isotope's tabulated quadrupole moment Q (Stone, IAEA, INDC(NDS)-0833, 2021). A site's number counts its element's sites in the structure's order.", "The gradients are those of the magnetic state, whose order, uneven filling of the orbitals or slight distortion can give a site a gradient or an asymmetry that the structure's symmetry forbids. Where it makes a site's atoms differ, the largest is given. An NQR line leaves out the hyperfine field of that order, which would split it.", "The remaining notes are on the crystal's structure and ground state.", "In our tests on oxides, the gap in r²SCAN with a U missed measured ones by 0.5 eV on average, and was about as often too wide as too narrow.", "r²SCAN+U can choose the wrong magnetic order, or give one to a crystal that really has none."], "caution": "Some of these results are doubtful; see the notes after them.", "structure": {"cell": {"a": 8.134, "b": 6.262, "c": 8.162, "beta": 119.93}, "sites": [["Li", "2c", 0, 0.2516, 0], ["Li", "2c", 0.2663, 0.2533, 0.6853], ["Li", "2c", 0.5827, 0.251, 0.2666], ["Mn", "1a", 0.2953, 0, 0.3551], ["Mn", "1a", 0.6431, 0, 0.9731], ["Mn", "1a", 0.9158, 0, 0.6264], ["Mn", "1b", 0.2953, 0.5, 0.3565], ["Mn", "1b", 0.6438, 0.5, 0.9736], ["Fe", "1b", 0.9016, 0.5, 0.6154], ["B", "1a", 0.2847, 0, 0.9852], ["B", "1b", 0.2784, 0.5, 0.9823], ["B", "2c", 0.6188, 0.251, 0.6511], ["B", "2c", 0.9512, 0.251, 0.3194], ["O", "1a", 0.1668, 0, 0.062], ["O", "1a", 0.2086, 0, 0.7913], ["O", "1a", 0.4795, 0, 0.1028], ["O", "1b", 0.1663, 0.5, 0.0654], ["O", "1b", 0.1966, 0.5, 0.7878], ["O", "1b", 0.4744, 0.5, 0.0964], ["O", "2c", 0.1461, 0.2495, 0.409], ["O", "2c", 0.5077, 0.2507, 0.4567], ["O", "2c", 0.5351, 0.2504, 0.7623], ["O", "2c", 0.8144, 0.2518, 0.7342], ["O", "2c", 0.8455, 0.25, 0.1249], ["O", "2c", 0.861, 0.2523, 0.4246]], "relaxed_in": "r²SCAN+U (U = 1.7 eV on Mn and 2.5 eV on Fe)", "starting_structure": "a calculated one from the Materials Project"}, "values": {"sites": {"Li1": {"Vzz_1e21_V_per_m2": 0.047, "asymmetry": 0.94, "isotope": "7Li", "quadrupole_coupling_size_MHz": 0.046, "highest_NQR_line_MHz": 0.026}, "Li2": {"Vzz_1e21_V_per_m2": -0.068, "asymmetry": 0.96, "isotope": "7Li", "quadrupole_coupling_size_MHz": 0.066, "highest_NQR_line_MHz": 0.038}, "Li3": {"Vzz_1e21_V_per_m2": -0.067, "asymmetry": 0.85, "isotope": "7Li", "quadrupole_coupling_size_MHz": 0.065, "highest_NQR_line_MHz": 0.036}, "Mn1": {"Vzz_1e21_V_per_m2": -2.12, "asymmetry": 0.57, "isotope": "55Mn", "quadrupole_coupling_size_MHz": 16.9, "highest_NQR_line_MHz": 4.8}, "Mn2": {"Vzz_1e21_V_per_m2": -2.08, "asymmetry": 0.83, "isotope": "55Mn", "quadrupole_coupling_size_MHz": 16.6, "highest_NQR_line_MHz": 4.5}, "Mn3": {"Vzz_1e21_V_per_m2": -2.2, "asymmetry": 0.47, "isotope": "55Mn", "quadrupole_coupling_size_MHz": 17.5, "highest_NQR_line_MHz": 5.05}, "Mn4": {"Vzz_1e21_V_per_m2": -2.03, "asymmetry": 0.54, "isotope": "55Mn", "quadrupole_coupling_size_MHz": 16.2, "highest_NQR_line_MHz": 4.61}, "Mn5": {"Vzz_1e21_V_per_m2": -2.09, "asymmetry": 0.55, "isotope": "55Mn", "quadrupole_coupling_size_MHz": 16.6, "highest_NQR_line_MHz": 4.74}, "Fe": {"Vzz_1e21_V_per_m2": 17.4, "asymmetry": 0.51}, "B1": {"Vzz_1e21_V_per_m2": 2.71, "asymmetry": 0.01, "Vzz_axis": "along b", "isotope": "11B", "quadrupole_coupling_size_MHz": 2.66, "highest_NQR_line_MHz": 1.33}, "B2": {"Vzz_1e21_V_per_m2": 2.72, "asymmetry": 0.06, "Vzz_axis": "along b", "isotope": "11B", "quadrupole_coupling_size_MHz": 2.67, "highest_NQR_line_MHz": 1.33}, "B3": {"Vzz_1e21_V_per_m2": 2.78, "asymmetry": 0.01, "Vzz_axis": "along b", "isotope": "11B", "quadrupole_coupling_size_MHz": 2.73, "highest_NQR_line_MHz": 1.36}, "B4": {"Vzz_1e21_V_per_m2": 2.83, "asymmetry": 0.02, "Vzz_axis": "along b", "isotope": "11B", "quadrupole_coupling_size_MHz": 2.78, "highest_NQR_line_MHz": 1.39}, "O1": {"Vzz_1e21_V_per_m2": 5.47, "asymmetry": 0.63, "isotope": "17O", "quadrupole_coupling_size_MHz": 3.39, "highest_NQR_line_MHz": 0.953}, "O2": {"Vzz_1e21_V_per_m2": 5.53, "asymmetry": 0.61, "isotope": "17O", "quadrupole_coupling_size_MHz": 3.42, "highest_NQR_line_MHz": 0.965}, "O3": {"Vzz_1e21_V_per_m2": 5.47, "asymmetry": 0.61, "isotope": "17O", "quadrupole_coupling_size_MHz": 3.38, "highest_NQR_line_MHz": 0.955}, "O4": {"Vzz_1e21_V_per_m2": 5.61, "asymmetry": 0.69, "isotope": "17O", "quadrupole_coupling_size_MHz": 3.47, "highest_NQR_line_MHz": 0.967}, "O5": {"Vzz_1e21_V_per_m2": 5.39, "asymmetry": 0.68, "isotope": "17O", "quadrupole_coupling_size_MHz": 3.34, "highest_NQR_line_MHz": 0.932}, "O6": {"Vzz_1e21_V_per_m2": 5.62, "asymmetry": 0.6, "isotope": "17O", "quadrupole_coupling_size_MHz": 3.48, "highest_NQR_line_MHz": 0.984}, "O7": {"Vzz_1e21_V_per_m2": -6.41, "asymmetry": 0.49, "isotope": "17O", "quadrupole_coupling_size_MHz": 3.97, "highest_NQR_line_MHz": 1.14}, "O8": {"Vzz_1e21_V_per_m2": -7.04, "asymmetry": 0.46, "isotope": "17O", "quadrupole_coupling_size_MHz": 4.35, "highest_NQR_line_MHz": 1.26}, "O9": {"Vzz_1e21_V_per_m2": -7.02, "asymmetry": 0.47, "isotope": "17O", "quadrupole_coupling_size_MHz": 4.35, "highest_NQR_line_MHz": 1.25}, "O10": {"Vzz_1e21_V_per_m2": -6.85, "asymmetry": 0.47, "isotope": "17O", "quadrupole_coupling_size_MHz": 4.24, "highest_NQR_line_MHz": 1.22}, "O11": {"Vzz_1e21_V_per_m2": -6.41, "asymmetry": 0.52, "isotope": "17O", "quadrupole_coupling_size_MHz": 3.97, "highest_NQR_line_MHz": 1.14}, "O12": {"Vzz_1e21_V_per_m2": -6.57, "asymmetry": 0.47, "isotope": "17O", "quadrupole_coupling_size_MHz": 4.07, "highest_NQR_line_MHz": 1.17}}}, "ground_state": {"method": "r²SCAN+U", "program": "dft", "energy_above_hull_meV_per_atom": 2, "magnetic_order": "antiferromagnetic"}, "notes_on_the_results": {"notes": ["By Löwdin's projections, B2's p orbital along the axis of Vzz holds 0.56 electrons, and the two across it 0.65 each on average; B3's p orbital along the axis of Vzz holds 0.57 electrons, and the two across it 0.65 each on average; B4's p orbital along the axis of Vzz holds 0.55 electrons, and the two across it 0.65 each on average. These counts move charge from anions to cations, so they compare only between sites with like neighbours, and to about 0.03 electron. In our tests an imbalance of under 0.2 electron followed the gradient poorly.", "Where the asymmetry is near 1, Vzz's sign and axis say little.", "The remaining notes are on the crystal's structure and ground state.", "The lowest calculated mixture of competing phases rests on the fitted energy of Fe, with which that metal's compounds are usually off by 0.1 eV for each of its atoms, and seldom by over 0.3. Alloys and other metal-rich compounds of Fe are left out in r²SCAN+U, and one of them might lower the mixture.", "The electrons with a U may settle in several states, and this is the lowest that a search found in this cell."]}, "run_times": {"this_property": ["r²SCAN+U single point with electric field gradients (72 atoms, 72 k-points, spin-polarised): 7.9 min on 16 vCPUs (Intel Xeon).", "r²SCAN+U single point (72 atoms, 72 k-points, spin-polarised): 12 min on 16 vCPUs (Intel Xeon).", "Together these used 5.4 vCPU-hours."]}}